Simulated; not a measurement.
{"formula": "GdB3O6", "space_group": "C2/c", "property": "surface energy and band edges", "of": {"face": "(1 0 -1)", "termination": "2 O, with B at 0.21 Å beneath it as cut"}, "method": {"name": "r²SCAN on a slab, with HSE06 for the band edges that are marked so", "program": "dft", "known_error": "Magnets with a gap are untested, and on ten faces of other crystals ionisation energies were on average 0.8 eV too low in r²SCAN and 0.4 eV off in HSE06, and up to 1.7 and 1.1 too low."}, "notes": ["The slab was started in the crystal's magnetic order, and no other was tried at the face.", "The band edges are the crystal's own, and leave out the face's states in the gap.", "The moments are sizes, for each element's outermost atoms, however deep those lie. Each is within a sphere whose radius is about 0.4 of its atom's shortest bond, so a change in that bond at the face changes the value by that alone.", "The cut breaks 12.7 Gd–O (2.48 to 2.51 Å) bonds per nm², for the two new faces together.", "The slab's atoms weren't shaken in DFT, so any distortion that orders the orbitals at the face may have been missed. In our tests with a U on six faces whose ions have a choice of orbitals, shaking lowered two surface energies, by 12 and 23%.", "The slab is bare and stoichiometric. A learned potential (PET-OMat, with Tb for Gd) chose its cut and starting positions, from which r²SCAN relaxed it, with its middle held. A reconstruction may have been missed.", "The remaining notes are on the crystal's structure and ground state.", "The gap in r²SCAN is typically 20 to 30% too narrow, by our tests.", "r²SCAN can choose the wrong magnetic order, or give one to a crystal that really has none."], "caution": "The crystal's structure or ground state is in some doubt; see the notes after the results.", "values": {"surface_energy_J_per_m2": 0.53, "ionisation_energy_eV": 7.04, "electron_affinity_eV": 2.56, "ionisation_energy_hse06_eV": 7.9, "electron_affinity_hse06_eV": 0.59, "gap_at_face_eV": 3.94, "filled_surface_states_above_valence_top_eV": 0.27, "empty_surface_states_below_conduction_bottom_eV": 0.27, "tensile_surface_stress_averaged_over_directions_N_per_m": 2.1, "outer_atoms_move_out_from_slab_middle_A": {"O": -0.12}, "moment_within_spheres_of_topmost_atoms_μB": {"Gd": 6.88}, "their_moment_within_spheres_in_the_crystal_μB": {"Gd": 6.88}}, "structure": {"cell": {"a": 9.686, "b": 8.031, "c": 6.251, "beta": 126.31}, "sites": [["Gd", "4e", 0, 0.2021, 0.25], ["B", "4e", 0, 0.7794, 0.25], ["B", "8f", 0.2255, 0.4354, 0.0879], ["O", "8f", 0.1014, 0.3136, -0.0048], ["O", "8f", 0.1048, 0.1106, 0.7079], ["O", "8f", 0.2009, 0.408, 0.5046]], "relaxed_in": "r²SCAN", "starting_structure": "a measured one from the Crystallography Open Database", "slab": {"atoms": 120, "thickness_A": 18.7, "surface_cell": {"a": 7.82, "b": 8.03, "gamma": 90.0}}}, "ground_state": {"method": "r²SCAN", "program": "dft", "energy_above_hull_meV_per_atom": 2, "magnetic_order": "ferromagnetic", "kind_of_order_is_decided_in_this_method": false}, "notes_on_the_results": {"notes": ["The remaining notes are on the crystal's structure and ground state.", "The magnetic order is undecided, since the lowest states are too close to rank with confidence.", "The gap depends on the order: in r²SCAN and on the same k-points, another state, with opposed spins and no net moment, has a gap that is 0.08 eV wider."]}, "run_times": {"this_property": ["The learned potential PET-OMat, first guess at the structure, which DFT may not use (20 atoms): 17 s on 4 vCPUs (AMD EPYC).", "The learned potential PET-OMat, screening and relaxations of candidate slabs, 3 runs (at most 96 atoms): from 3.3 min (1 face) to 9.3 min (12 faces) on 16 vCPUs (Intel Xeon), summing to 17 min.", "r²SCAN relaxation in a fixed cell, 6 runs (spin-polarised, cell with vacuum): from 58 s (60 atoms, 9 k-points, 9 steps) to 2.6 min (100 atoms, 9 k-points, 8 steps) on 16 vCPUs (Intel Xeon), summing to 9.3 min.", "r²SCAN single point, 12 runs (spin-polarised): from 10 s (20 atoms, 80 k-points) to 2.1 min (100 atoms, 16 k-points, cell with vacuum) on 16 vCPUs (Intel Xeon), summing to 9.5 min.", "r²SCAN single point with band energies, 3 runs (spin-polarised, cell with vacuum): from 2.8 min (120 atoms, 9 k-points, bands at 16 k-points) to 4.3 min (100 atoms, 16 k-points, bands at 20 k-points) on 16 vCPUs (Intel Xeon), summing to 10 min.", "r²SCAN single point with band energies, 2 runs (20 atoms, bands at 1 k-point, spin-polarised): 14 s (3×3×3 k-mesh) and 21 s (45 k-points) on 4 vCPUs (Intel Xeon).", "HSE06 single point with band energies (20 atoms, 3×3×3 k-mesh, bands at 3 k-points, spin-polarised): 29 s on 16 vCPUs (Intel Xeon).", "HSE06 single point, 3 runs (4 k-points, spin-polarised, cell with vacuum): from 2.3 min (60 atoms) to 4.5 min (80 atoms) on 16 vCPUs (Intel Xeon), summing to 9.3 min.", "Together these used 15 vCPU-hours.", "These runs were for 3 cuts of its faces together."]}}